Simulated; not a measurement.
{"formula": "TaOSe", "space_group": "P2_1/c", "property": "effective masses", "method": {"name": "r²SCAN+rVV10 without spin–orbit coupling or phonons, as the bare bands' conductivity masses, averaged over each edge's carriers at 300 K", "program": "The DFT code and BoltzTraP2 26.3.1"}, "notes": ["The layers lie in the bc plane.", "A carrier's mass is the harmonic mean over directions.", "The distance to the next band is the least at one k-point, among the states within 0.1 eV of the edge.", "Spin–orbit coupling on its heavy atoms can change the masses markedly.", "Coordinates of k are in the reciprocal axes of the conventional cell.", "The remaining notes are on the crystal's structure and ground state.", "The ground state's two gaps alone don't show whether spin–orbit coupling has inverted the bands."], "caution": "Some of these results are doubtful; see the notes after them.", "values": {"electron_mass_mₑ": 0.46, "electron_masses_by_direction_mₑ": {"at 10° from c": 0.31, "along b": 0.39, "at 10° from the normal to the bc plane": 1.6}, "electron_mass_within_layers_mₑ": 0.35, "electron_density_of_states_mass_mₑ": 0.52, "effective_density_of_conduction_states_at_300_K_per_cm3": 9.3e+18, "conduction_bottom_at": "zone-boundary point k = (0.5, 0, 0)", "distance_to_the_next_conduction_band_eV": 1.32, "hole_mass_mₑ": 1.3, "hole_masses_by_direction_mₑ": {"at 2° from the normal to the ab plane": 0.66, "along b": 1.8, "at 2° from a": 3.7}, "hole_mass_within_layers_mₑ": 1.0, "hole_density_of_states_mass_mₑ": 1.8, "effective_density_of_valence_states_at_300_K_per_cm3": 6.1e+19, "valence_top_at": "zone-boundary point k = (0.5, 0, 0)", "distance_to_the_next_valence_band_eV": 0.01}, "structure": {"cell": {"a": 6.324, "b": 6.475, "c": 5.527, "beta": 105.77}, "sites": [["Ta", "4e", 0.017, 0.1209, 0.2805], ["O", "4e", 0.1284, 0.633, 0.6308], ["Se", "4e", 0.3128, 0.0984, 0.6931]], "relaxed_in": "r²SCAN+rVV10", "starting_structure": "a calculated one from the Alexandria database"}, "ground_state": {"method": "r²SCAN+rVV10", "program": "dft", "energy_above_hull_meV_per_atom": 95, "magnetic_order": "none"}, "notes_on_the_results": {"notes": ["The gap of these bands, 0.10 eV, is well under HSE06's with spin–orbit coupling, 0.54, so their edges may be other states than the real ones, or have other shapes.", "The remaining notes are on the crystal's structure and ground state.", "In r²SCAN+rVV10, a gap as narrow as this crystal's is often half the real one, or less."], "on_the_method": {"known_error": "These bands' gap is far from HSE06's, which our tests don't cover, and a light band's mass can then be off by a factor of two or more."}}, "run_times": {"this_property": ["r²SCAN+rVV10 single point with band energies, 5 runs (12 atoms, 120 k-points): from 8 s (bands at 78 k-points) to 20 s (bands at 279 k-points) on 16 vCPUs, summing to 68 s.", "BoltzTraP2, band interpolation and Boltzmann transport (12 atoms, 3 bands, 594 irreducible k-points): 7 s on 4 vCPUs (AMD EPYC).", "Together these used 19 vCPU-minutes."]}}